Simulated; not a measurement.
{"formula": "Li2Ba2SbP", "space_group": "P-6m2", "property": "Bader charges", "method": {"name": "r²SCAN+rVV10, with Bader's analysis of the density", "program": "our DFT code", "known_error": "In our tests on over 100 crystals, our DFT code's and VASP's mean charges of an element differed by 0.01 e in the median, and by about 0.3 e at most, in perchlorates, where our DFT code's match a calculation with all the electrons."}, "notes": ["A Bader charge is not an oxidation state: in a salt it's usually smaller, and in an alloy it also counts how the atoms share the space.", "Our own script averages the atoms' charges, and gives any maximum of the density on a bond between two like atoms of a non-metal or metalloid to those atoms.", "The values leave out spin–orbit coupling.", "The remaining notes are on the crystal's structure and ground state.", "Without spin–orbit coupling, a narrow gap in r²SCAN+rVV10 of a compound of Sb, Te, Hg or Tl can be too wide as well as too narrow.", "With spin–orbit coupling a gap in r²SCAN+rVV10 is usually too narrow, so it needn't be nearer the real one than the gap without."], "structure": {"cell": {"a": 4.709, "c": 8.895}, "sites": [["Li", "1a", 0, 0, 0], ["Li", "1d", "1/3", "2/3", 0.5], ["Ba", "2i", "2/3", "1/3", 0.2367], ["Sb", "1b", 0, 0, 0.5], ["P", "1c", "1/3", "2/3", 0]], "relaxed_in": "r²SCAN+rVV10", "starting_structure": "a calculated one from the Open Quantum Materials Database"}, "values": {"mean_charges_e": {"Li": 0.85, "Ba": 1.28, "Sb": -2.12, "P": -2.15}, "mean_basin_volumes_Å3": {"Li": 4.2, "Ba": 29.7, "Sb": 55.9, "P": 47.0}}, "ground_state": {"method": "r²SCAN+rVV10", "program": "our DFT code", "energy_above_hull_meV_per_atom": 27, "magnetic_order": "none"}, "run_times": {"this_property": ["Our DFT code, r²SCAN+rVV10 single point with Bader charges (6 atoms, 320 k-points): 24 s on 4 vCPUs (Intel Xeon)."]}}